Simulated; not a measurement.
{"formula": "Li2CdGeS4", "space_group": "Pmn2_1", "property": "relaxed structure and ground state", "method": {"name": "PBE", "program": "VASP 6.6.1", "in_general": "The crystal is relaxed with density functional theory in VASP, a plane-wave PAW code, using PBE, a GGA functional, with spin. DFT starts from a learned potential's guess (PET-MAD or PET-OMat) where that lies near the starting structure, and from the starting structure too where the guess goes far. A few collinear magnetic orders are tried wherever a moment survives, and the relaxation keeps the starting symmetry unless such an order lowers it. All this is at 0 K, for perfectly ordered crystals, without zero-point energy, spin–orbit coupling, a Hubbard U or long-range dispersion forces. VASP gives the energies, forces and stresses, and our own optimiser moves the atoms and the cell, with the stress corrected for the finite cutoff."}, "structure": {"cell": {"a": 7.839, "b": 6.909, "c": 6.459}, "sites": [["Li", "4b", 0.2463, 0.1718, 0], ["Cd", "2a", 0, 0.3512, 0.4981], ["Ge", "2a", 0, 0.6737, 1.0005], ["S", "2a", 0, 0.3641, 0.8968], ["S", "2a", 0, 0.6922, 0.3478], ["S", "4b", 0.2295, 0.833, 0.8794]], "relaxed_in": "PBE", "starting_structure": "a measured one from the Crystallography Open Database", "before_relaxation": {"space_group": "Pmn2_1", "cell": {"a": 7.737, "b": 6.85, "c": 6.369}, "sites": [["Li", "4b", 0.2454, 0.1689, 0], ["Cd", "2a", 0, 0.3525, 0.4947], ["Ge", "2a", 0, 0.6739, 0.9981], ["S", "2a", 0, 0.3659, 0.8947], ["S", "2a", 0, 0.6928, 0.3441], ["S", "4b", 0.2293, 0.8313, 0.8768]]}}, "values": {"volume_Å3_per_atom": 21.86, "density_g_per_cm3": 3.11, "formation_energy_eV_per_atom": -0.866, "band_gap_eV": 2.25, "least_direct_gap_eV": 2.25, "magnetic_order": "none"}, "measured": ["Measured at an unlisted temperature: a = 7.737 Å, b = 6.850 Å and c = 6.369 Å (Lekse et al., Inorganic Chemistry, 2009; COD 4302973). The relaxed volume is 3.6% larger. In the measured cell, the relaxed fractional coordinates put every atom within 0.03 Å of its measured place."], "notes_on_the_results": {"notes": ["Relaxed Li₂CdGeS₄: space group Pmn2_1, 16 atoms in the primitive cell, 21.86 Å³ per atom, 3.11 g/cm³", "Neighbours: Li has 4 S at 2.41 to 2.47 Å [LiS₄ tetrahedron, angles 107 to 113°]. Cd has 4 S (1 at 2.55, 1 at 2.58 and 2 at 2.59 Å) [CdS₄ tetrahedron]. Ge has 4 S (1 at 2.24 and 3 at 2.25 Å) [GeS₄ tetrahedron]. S1 has 1 Ge at 2.24 Å, 2 Li at 2.44 Å and 1 Cd at 2.58 Å. S2 has 1 Ge at 2.25 Å, 2 Li at 2.41 Å and 1 Cd at 2.55 Å. S3 has 1 Ge at 2.25 Å, 2 Li at 2.46 and 2.47 Å and 1 Cd at 2.59 Å. The shortest Li–Cd distance is 3.85 Å, Li–Li 3.86 Å, Cd–Ge 3.91 Å and Li–Ge 3.94 Å.", "Formation energy: −0.866 eV per atom, from bcc Li (space group Im-3m), hcp Cd (space group P6_3/mmc), Ge (space group Fd-3m) and orthorhombic S₈ (space group Fddd).", "Magnetism: no moments survive from a start with parallel spins.", "Band gap (PBE): 2.25 eV, direct, at Γ."]}, "run_times": {"this_calculation": ["VASP, PBE single point, 2 runs (16 atoms): 28 s (3×3×3 k-mesh, spin-polarised, light settings) and 57 s (72 k-points) on 32 vCPUs (Intel Xeon).", "The learned potential PET-OMat, finite-difference Hessian to precondition DFT's relaxation (16 atoms): 12 s on 4 vCPUs (Intel Xeon).", "VASP, PBE relaxation (16 atoms, 3×3×3 k-mesh, 3 steps): 50 s on 32 vCPUs (Intel Xeon).", "VASP, PBE single point with band energies (16 atoms, 36 k-points, bands at 59 k-points): 93 s on 32 vCPUs (Intel Xeon).", "Together these used 2.0 vCPU-hours."]}}